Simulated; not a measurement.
{"formula": "TmMo6S8", "space_group": "R-3", "property": "core-level shift in X-ray photoemission", "of": {"line": "Tm 3d", "reference": "thulium, in space group 194"}, "method": {"name": "r²SCAN without spin–orbit coupling, with a core electron lifted to the Fermi level on one atom in a supercell of 30 atoms, and the valence electrons relaxed (ΔSCF). Our own script subtracts the reference crystal's result", "program": "VASP 6.6.1", "known_error": "We have set no line of Tm against a measurement, and it may miss by more than other elements' did. In our tests on 43 lines of metals it missed the measured shifts by 0.3 eV on average, and Pd's and Pt's in intermetallics were about 0.6 too high."}, "notes": ["The 4f shell of Tm is frozen as in the trivalent ion, so it neither screens a hole nor couples to it. A real line is a multiplet, and lies several eV away if the ion has another valence.", "A positive shift is a higher binding energy than the reference's. The initial-state part is from the level's depth in the ground state, and the screening part is positive where the hole is screened less well than in the reference. Satellites, vibrations and surfaces are left out.", "The level's depth is from the crystal's own cell, and the screening part from two runs of the supercell with the same settings, with the hole and without. There the hole's atom is a species of its own, and the others may have softer PAW files.", "The reference was calculated at its structure as relaxed in r²SCAN.", "The remaining notes are on the crystal's structure and ground state.", "Tm is calculated as trivalent, with its 4f electrons held in the core, so their moment and levels are left out. Its PAW file is pslibrary's, regenerated with an added f projector that was set by agreement with VASP."], "values": {"binding_energy_shift_eV": 2.13, "initial_state_part_eV": 1.4, "screening_part_eV": 0.73, "counted_from": "the Fermi level", "reference_counted_from": "the Fermi level"}, "structure": {"cell": {"a": 9.117, "c": 11.253}, "sites": [["Tm", "3a", 0, 0, 0], ["Mo", "18f", 0.0186, 0.1761, 0.4018], ["S", "6c", 0, 0, 0.2364], ["S", "18f", 0.0034, 0.6213, 0.7486]], "relaxed_in": "r²SCAN", "starting_structure": "a calculated one from the Materials Project"}, "ground_state": {"method": "r²SCAN", "program": "our DFT code", "energy_above_hull_meV_per_atom": 0, "magnetic_order_without_4f_moments": "none"}, "notes_on_the_results": {"notes": ["Only the shift is given, since we have no measured line of the reference to set a scale.", "The remaining notes are on the crystal's structure and ground state.", "The ground state's Fermi level lies about 0.2 eV below a gap of about 1.1 eV, with 1 hole between them for every 15 atoms."]}, "run_times": {"this_property": ["VASP, r²SCAN ground state with its core levels, 2 runs: 28 s (2 atoms, 4,332 k-points) and 3.1 min (15 atoms, 432 k-points) on 16 vCPUs.", "VASP, r²SCAN ΔSCF core-level binding energy from a ground state and a core-hole run, 2 runs: 9.6 min (36 atoms, 3×3×3 k-mesh) and 17 min (30 atoms, 50 k-points) on 16 vCPUs (AMD EPYC).", "Together these used 8.1 vCPU-hours.", "Its runs, timed or not, include those on its reference."]}}